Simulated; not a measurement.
{"formula": "Rb", "space_group": "Im-3m", "property": "electron–phonon coupling and superconductivity", "method": {"name": "Harmonic phonons and their coupling to the electrons by linear response in r²SCAN, without spin–orbit coupling, and then the isotropic Eliashberg equations, with an assumed μ* of 0.13, the conventional value (arXiv:cond-mat/9604124), which we take at the phonons' root mean square energy", "program": "dft", "known_error": "In our tests on 39 superconductors it gave 0.3 to 5.5 times the measured transition temperature, and typically 1.3 times, on 20 its λ was typically 1.5 times the value inferred from experiment, and a few metals that hardly superconduct, or don't, got transitions of up to 12 K."}, "notes": ["The mesh of phonons stands for a supercell 15 Å wide. The electrons' smearing of 0.4 eV, with which the phonons were calculated, can hide a weak charge-density wave. For the sums over the Fermi surface, the phonons and their coupling were interpolated onto a much denser mesh.", "A transition temperature of zero means that none was found down to 0.1 K."], "caution": "Some of these results are doubtful; see the notes after them.", "values": {"electron_phonon_coupling_lambda": 0.1, "most_strongly_coupled_share_of_the_zone_that_gives_half_of_lambda_percent": 33, "superconducting_temperature_K": 0.0, "superconducting_temperature_at_other_mu_star_K": {"0.10": 0, "0.16": 0}, "superconducting_temperature_anisotropic_K": 0.0, "sommerfeld_coefficient_with_phonon_enhancement_mJ_per_K2_per_mol_of_formula_units": 2.2, "states_of_both_spins_at_fermi_level_per_eV_per_atom": 0.85, "plasma_energy_eV": 3.8, "root_mean_square_fermi_speed_1e6_m_per_s": 0.79, "coupling_weighted_logarithmic_mean_phonon_energy_meV": 3.7, "coupling_weighted_root_mean_square_phonon_energy_meV": 4.4, "lambda_times_mean_square_phonon_energy_meV2": 1.9, "phonon_energy_below_which_half_of_lambda_lies_meV": 4.5, "highest_phonon_energy_meV": 6.0}, "measured": ["The measured resistivity is 12.8 μΩ cm, at 293 K (quoted by Wikipedia).", "The measured Sommerfeld coefficient is about 2.43 mJ/K² per mole of formula units, from the heat capacity (quoted on the web site physics.rutgers.edu).", "A measured resistivity includes scattering by defects, and in a magnet by spins.", "A measured coefficient includes the enhancement of the electrons' mass by phonons and by spin fluctuations.", "Measured: Sommerfeld coefficient 2.4 mJ/(K²·mol of atoms) (bcc).", "Measured: Sommerfeld coefficient 2.41 mJ/(K²·mol of atoms) (low-temperature calorimetry).", "Measured: plasma energy 3.65 eV (from optical plasma edge, core polarisation neglected)."], "structure": {"cell": {"a": 5.744}, "sites": [["Rb", "2a", 0, 0, 0]], "relaxed_in": "r²SCAN", "starting_structure": "a measured one from the Crystallography Open Database"}, "ground_state": {"method": "r²SCAN", "program": "dft", "energy_above_hull_meV_per_atom": 0, "magnetic_order": "none"}, "notes_on_the_results": {"notes": ["With an eighth of the points on the mesh for the Fermi surface, λ comes out within 1%. The full mesh's density of states is within 3% of the converged one. The phonons' own mesh wasn't refined. The phonons were calculated directly at none of the wavevectors that would double the primitive cell, so an instability there could be missed.", "The remaining notes are on the crystal's structure and ground state.", "Its volume ends 7% larger than in the measured structure from which it began, which is beyond the usual error."]}, "run_times": {"this_property": ["r²SCAN single point (1 atom, 5×5×5 k-mesh): 4 s on 4 vCPUs (AMD EPYC).", "r²SCAN relaxation, 2 runs (1 atom, 2 steps): 7 s (10×10×10 k-mesh) and 8 s (2,048 k-points) on 4 vCPUs (AMD EPYC).", "r²SCAN DFPT electron–phonon coupling with its ground state, Boltzmann resistivity and Eliashberg equations (1 atom, 9×9×9 k-mesh, 3×3×3 q-mesh, 24×24×24 fine k- and q-mesh): 53 s on 16 vCPUs (AMD EPYC).", "Together these used 15 vCPU-minutes."]}}